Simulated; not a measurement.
{"formula": "YOCl", "space_group": "R-3m", "property": "surface energy and band edges", "of": {"face": "(0 0 0 1)", "termination": "Cl, with Y at 1.73 Å beneath it as cut"}, "method": {"name": "r²SCAN+rVV10 on a slab, with HSE06 for the band edges that are marked so", "program": "dft", "known_error": "In our tests on ten faces, ionisation energies were on average 0.4 eV off in HSE06 and 0.8 in r²SCAN, and up to 1.1 and 1.7 too low (MgO), and seven faces' affinities 0.3 and 0.4 eV off on average, and up to 0.9 and 1.2; the surface energy is untested."}, "notes": ["Layers, chains or molecules can stay where the learned potential left them, with forces under the limit, so the outer atoms' moves are unsure.", "The cut breaks no bond between nearest neighbours.", "The slab is bare and stoichiometric. A learned potential (PET-OMat) chose its cut and starting positions, from which r²SCAN+rVV10 relaxed it, with its middle held. A reconstruction may have been missed.", "The remaining notes are on the crystal's structure and ground state.", "The gap in r²SCAN+rVV10 is typically 20 to 30% too narrow, by our tests."], "values": {"surface_energy_J_per_m2": 0.11, "cleavage_energy_meV_per_A2": 13.5, "ionisation_energy_eV": 8.23, "electron_affinity_eV": 3.48, "ionisation_energy_hse06_eV": 8.86, "electron_affinity_hse06_eV": 3.07, "gap_at_face_eV": 4.74, "tensile_surface_stress_averaged_over_directions_N_per_m": 0.0, "outer_atoms_move_out_from_slab_middle_A": {"Cl": 0.01}}, "structure": {"cell": {"a": 3.782, "c": 27.903}, "sites": [["Y", "6c", 0, 0, 0.2178], ["O", "6c", 0, 0, 0.1364], ["Cl", "6c", 0, 0, 0.387]], "relaxed_in": "r²SCAN+rVV10", "starting_structure": "a calculated one from the Materials Project", "slab": {"atoms": 18, "thickness_A": 27.9, "surface_cell": {"a": 3.78, "b": 3.78, "gamma": 120.0}}}, "ground_state": {"method": "r²SCAN+rVV10", "program": "dft", "energy_above_hull_meV_per_atom": 0, "magnetic_order": "none"}, "run_times": {"this_property": ["The learned potential PET-OMat, first guess at the structure, which DFT may not use (6 atoms): 12 s on 4 vCPUs (AMD EPYC).", "The learned potential PET-OMat, screening and relaxations of candidate slabs (at most 128 atoms, 14 faces): 1.9 min on 16 vCPUs (AMD EPYC).", "r²SCAN+rVV10 relaxation in a fixed cell (12 atoms, 25 k-points, cell with vacuum, 4 steps): 11 s on 4 vCPUs (AMD EPYC).", "r²SCAN+rVV10 relaxation in a fixed cell (18 atoms, 25 k-points, cell with vacuum, 2 steps): 7 s on 16 vCPUs (AMD EPYC).", "r²SCAN+rVV10 single point, 4 runs: from 5 s (6 atoms, 108 k-points) to 10 s (18 atoms, 36 k-points, cell with vacuum) on 4 vCPUs (AMD EPYC), summing to 29 s.", "r²SCAN+rVV10 single point with band energies (18 atoms, 36 k-points, bands at 16 k-points, cell with vacuum): 8 s on 16 vCPUs (AMD EPYC).", "r²SCAN+rVV10 single point with band energies, 2 runs (6 atoms, bands at 1 k-point): 4 s (50 k-points) and 4 s (100 k-points) on 4 vCPUs (AMD EPYC).", "HSE06 single point with band energies (6 atoms, 50 k-points, bands at 3 k-points): 10 s on 16 vCPUs (Intel Xeon).", "HSE06 single point (12 atoms, 16 k-points, cell with vacuum): 11 s on 16 vCPUs (AMD EPYC).", "Together these used 45 vCPU-minutes."]}}